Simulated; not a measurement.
{"formula": "Zn2Ga3Al2", "space_group": "Immm", "property": "optical response and colour of a metal", "method": {"name": "r²SCAN", "program": "dft", "known_error": "In our tests on 21 metals, its reflectance near 633 nm missed the measured one by 4 percentage points in the median, but by 19 to 28 in copper, TiN and AuAl₂, and in an earlier test by 38 in VN."}, "notes": ["The spectrum is that of independent particles, without local fields or spin–orbit coupling. The free electrons' damping isn't calculated, but taken as 0.1 eV. The transitions between bands are smeared by 0.1 eV, and their lifetimes, which would smooth peaks and dips, are left out.", "A reflectance is a flat surface's at normal incidence, and the colour is that of its mirror reflection in daylight. They and ε are means over polarisations. The film is free-standing and has that mean ε, and the sunlight is AM1.5G. The sphere is far smaller than the wavelength, and a value for a range is a mean over photon energy. The dip is the lowest clear local minimum from 390 to 750 nm, and its place is only rough.", "The lowest plasmon is taken as the first energy at which ε₁ rises through zero with an ε₂ under 2, or under 5 if that zero is sharp. The strongest peak of energy loss can lie far higher. Over 8 eV ε₁ often grazes zero, so the plasmon can be many eV wide, and another zero could have counted. Its energy hasn't been tested against measurement."], "values": {"unscreened_plasma_energy_of_free_electrons_eV": 8.46, "least_unscreened_plasma_energy_over_polarisations_eV": 7.13, "polarisation_of_plasmon_and_onset": "along a", "lowest_plasmon_eV": 14.09, "interband_onset_eV": null, "reflectance_percent": {"450 nm": 83, "550 nm": 84, "633 nm": 81, "650 nm": 82}, "permittivity_at_633_nm": {"ε1": -37, "ε2": 35}, "dip_in_reflectance": {"wavelength_nm": 630, "reflectance_percent": 81}, "interband_ε2": {"0.5 eV": 118, "0.75 eV": 118, "1 eV": 85, "1.25 eV": 59, "1.5 eV": 54, "2 eV": 33, "3 eV": 11, "5 eV": 2.1}, "plasmonic_quality_−ε1/ε2_at_633_nm": 1.1, "colour_CIELAB": {"L*": 93, "a*": -1, "b*": 0, "C*": 1}, "sunlight_absorbed_by_an_opaque_piece_percent": 16, "daylight_through_a_10_nm_film_percent": 9, "width_of_hyperbolic_range_eV": 0.0, "absorption_of_a_small_sphere_in_water_um2_per_um3": {"400 to 700 nm": 4.9, "700 to 1350 nm": 1.5}, "mean_interband_ε2_from_800_to_2500_nm": 85}, "structure": {"cell": {"a": 3.864, "b": 4.139, "c": 15.038}, "sites": [["Zn", "4i", 0, 0, 0.397], ["Ga", "2b", 0, 0.5, 0.5], ["Ga", "4j", 0.5, 0, 0.2618], ["Al", "4i", 0, 0, 0.1203]], "relaxed_in": "r²SCAN", "starting_structure": "a calculated one from the Alexandria database"}, "ground_state": {"method": "r²SCAN", "program": "dft", "energy_above_hull_meV_per_atom": 100, "magnetic_order": "none"}, "notes_on_the_results": {"notes": ["The free electrons' plasma energy is 8.46 eV (9.1 along a, 9.1 along b and 7.1 along c). The plasmon is given for light polarised along a, where the crystal conducts best. With the transitions between bands, the lowest plasmon lies at 14.09 eV, where that polarisation's ε₁ rises through zero and ε₂, with the free electrons' part, is 0.22.", "Up to 8 eV, the mean ε₂ of the transitions between bands has a local peak of 121 at 0.6 eV. For light polarised along a, the ε₂ of the transitions between bands is already over 1 at 0.3 eV, the lowest energy that is looked at, so no onset is given. A clear window, in which it stays under 1 just above the plasmon, is looked for only where the plasmon lies under 5 eV.", "At 633 nm, depending on the polarisation, it reflects 77% along a, 85% along b and 81% along c, a contrast of 8 points.", "The absorption of a small sphere of it in water has no strong, clear peak between 0.5 and 5 eV, but rises to 42 μm² per μm³ by 5 eV. The sphere's plasmon needs ε₁ near −3.5 and a small ε₂.", "The remaining notes are on the crystal's structure and ground state.", "The crystal's relaxation began in space group C2/m with 7 atoms in the primitive cell, and ended within 0.03 Å of the higher symmetry of space group Immm."]}, "run_times": {"this_property": ["r²SCAN single point with independent-particle optics (7 atoms, 512 k-points, 37 empty bands): 9.5 min on 4 vCPUs (AMD EPYC)."]}}